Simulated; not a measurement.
{"formula": "SrZnO2", "space_group": "Pnma", "property": "point defect", "of": {"defect": "Co on Zn's site"}, "method": {"name": "r²SCAN supercell at one k-point, searched from several starting structures in PBEsol, corrected for its size, and set against HSE06's band edges", "program": "VASP 6.6.1, with our DFT code for the band edges and the permittivity, and pydefect 0.10.1 for the correction", "known_error": "Twenty-nine levels of Ti to Cu, nearly all in tetrahedral semiconductors, were 0.2 eV from measured ones on average, but both in gaps of over 3.5 eV were 0.8 too high; formation energies were 0.5 eV off for Schottky and Frenkel pairs, nearly all in halides, and a like calculation of neutral oxygen vacancies was 0.8 eV off."}, "notes": ["Charges from +3 to −3 were calculated, in a supercell of 96 atoms whose images lie 11.6 Å apart. There, at one mean-value k-point, away from Γ, VASP relaxed 50 defect structures with PBEsol, and then, with r²SCAN, the best at each charge that the defect held. A relaxation stops, often at its first step in the second functional, once it is predicted to gain under 4 meV more in the first or 8 meV in the second, and that gain is counted. One that runs out of steps may have up to 50 meV left. The size correction (after Kumagai and Oba) uses a static permittivity of 12.0 to 15.2 by axis.", "Only the nearest neighbours are listed, so longer bonds may be left out.", "The remaining notes are on the crystal's structure and ground state.", "The gap in r²SCAN is typically 20 to 30% too narrow, by our tests."], "caution": "Some of these results are doubtful; see the notes after them.", "structure": {"cell": {"a": 5.818, "b": 3.337, "c": 11.331}, "sites": [["Sr", "4c", 0.1924, 0.25, 0.131], ["Zn", "4c", 0.2934, 0.25, 0.8688], ["O", "4c", 0.0489, 0.25, 0.7418], ["O", "4c", 0.2619, 0.25, 0.4585]], "relaxed_in": "r²SCAN", "starting_structure": "a measured one from the Crystallography Open Database"}, "values": {"stable_charges": null, "transition_levels": null, "formation_energy_with_fermi_level_at_valence_band_top_eV": null, "formation_energy_with_fermi_level_in_mid_gap_eV": null}, "ground_state": {"method": "r²SCAN", "program": "our DFT code", "energy_above_hull_meV_per_atom": 0, "magnetic_order": "none"}, "notes_on_the_results": {"notes": ["The band edges are HSE06's, by our DFT code, 3.8 eV apart. Aligned by the mean electrostatic potential, HSE06's valence-band top lies 0.82 eV below r²SCAN's, and its conduction-band bottom 0.24 eV above r²SCAN's, whose gap is 2.78 eV with the supercell's settings. Unless it is said below, a deep level stays put while those edges move, so its depth changes by that edge's shift.", "The defect's levels aren't settled, since at a charge of −3 a run didn't finish or didn't settle.", "The study goes on without counting those runs of the defect, so none of the numbers below is settled. As the Fermi level rises through the gap, the defect's charge goes from +2 to +1, then 0. (+2/+1) lies 0.72 eV above the valence-band top and 3.12 eV below the conduction-band bottom. (+1/0) lies 1.81 eV above the valence-band top and 2.03 eV below the conduction-band bottom.", "At a charge of +1, with four unpaired electrons and 75% of the atoms' spin on one Co, it has 4 O at 1.84 to 1.93 Å, where Zn had 4 O at 1.94 to 2.02 Å. At a charge of 0, with three unpaired electrons and 88% of the atoms' spin on one Co, it has 4 O at 1.95 to 2.02 Å, where Zn had 4 O at 1.94 to 2.02 Å. At a charge of +2, with five unpaired electrons and 64% of the atoms' spin on one Co, it has 4 O at 1.80 to 1.83 Å, where Zn had 4 O at 1.94 to 2.02 Å.", "Formation energy, not settled: 0.14 eV with the Fermi level in mid-gap (−2.39 eV at the valence-band top and 0.14 eV at the conduction-band bottom), under the conditions of growth that favour the defect most, with chemical potentials, counted from the elements at 0 K, of 0.00 eV for Co and −0.89 eV for Zn, in equilibrium with elemental Co, solid SrO from the Materials Project and solid Sr₁₂Co₁₀O₂₇ from the Materials Project. Where the energy is below zero, the defect would form until it had moved the Fermi level.", "At a charge of +1 the defect can capture an electron from the conduction-band bottom, which frees 2.03 eV. Its luminescence isn't settled, since its levels aren't, so these numbers are only for information. The atoms then move, by 1.8 amu^½ Å in mass-weighted distance, and give 0.96 eV to phonons, so the emission peaks at 1.07 eV. Of that relaxation, 0.33 eV is the correction for the cell's size, mostly for the ions' polarisation beyond it. The motion and its forces are only those within the cell. By the forces that set off that motion, the phonons' mean energy is 65 meV, and so the Huang–Rhys factor is 15. That makes the band 0.59 eV wide at half its height in the cold, and 0.64 eV at 300 K. The two states' parabolas cross 0.30 eV up, which is the classical barrier to capture without light. Any error in HSE06's gap passes into these energies.", "At a charge of −3 at least one starting structure didn't settle, or rearranged the whole cell, and is left out. Where Co has a partly filled d or f shell, its levels are less sure, since r²SCAN misplaces such a shell. At a charge of +3 a state with four unpaired electrons lay lowest in PBEsol, but had some of its charge in a band. So the one that was kept, with no unpaired electrons, may be an excited state, and that charge more stable than it seems.", "The remaining notes are on the crystal's structure and ground state.", "Learned potentials relaxed some other structures of this formula and put them higher, and DFT didn't calculate them, so one may still be lower."]}, "run_times": {"this_property": ["Our DFT code, r²SCAN single point (16 atoms, 40 k-points): 11 s on 4 vCPUs (Intel Xeon 6975P-C).", "Our DFT code, HSE06 single point with band energies (16 atoms, 40 k-points, bands at 3 k-points): 47 s on 16 vCPUs (AMD EPYC 9R45).", "Our DFT code, r²SCAN single point with band energies (16 atoms, 135 k-points, bands at 4 k-points): 17 s on 4 vCPUs (Intel Xeon 6975P-C).", "Our DFT code, r²SCAN DFPT Γ-point phonons, permittivity and Born charges with their ground state (16 atoms, 64 k-points, further k-points of its own for the field's response): 5 s on one H100 GPU.", "pydefect, finite-size charge corrections, 51 runs: 2 to 4 s each on 4 vCPUs, summing to 1.9 min.", "Its runs, timed or not, include those on the perfect crystal, and any on an element, but not those behind its hull of competing phases."]}}